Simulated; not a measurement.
{"formula": "LaOBr", "space_group": "P4/nmm", "property": "relaxed structure and ground state", "method": {"name": "revPBE+D3", "program": "dft", "in_general": "The crystal is relaxed with density functional theory in a plane-wave PAW code, using revPBE+D3, with spin. That is revPBE, a GGA functional, with the D3(BJ) correction for dispersion forces. DFT starts from a learned potential's guess (PET-MAD or PET-OMat) where that lies near the starting structure, and from the starting structure too where the guess goes far. A few collinear magnetic orders are tried wherever a moment survives, and the relaxation keeps the starting symmetry unless such an order lowers it. All this is at 0 K, for perfectly ordered crystals, without zero-point energy, spin–orbit coupling or a Hubbard U."}, "structure": {"origin_choice": 2, "cell": {"a": 4.138, "c": 7.346}, "sites": [["La", "2c", 0.25, 0.25, 0.1635], ["O", "2a", 0.75, 0.25, 0], ["Br", "2c", 0.25, 0.25, 0.6337]], "relaxed_in": "revPBE+D3", "starting_structure": "a measured one from the Crystallography Open Database", "before_relaxation": {"space_group": "P4/nmm", "origin_choice": 2, "cell": {"a": 4.159, "c": 7.392}, "sites": [["La", "2c", 0.25, 0.25, 0.1622], ["O", "2a", 0.75, 0.25, 0], ["Br", "2c", 0.25, 0.25, 0.6349]]}}, "values": {"volume_Å3_per_atom": 20.97, "density_g_per_cm3": 6.2, "formation_energy_eV_per_atom": -3.027, "band_gap_eV": 3.68, "least_direct_gap_eV": 3.68, "magnetic_order": "none"}, "measured": ["Measured at an unlisted temperature: a = 4.159 Å and c = 7.392 Å (Haeuseler and Jung, Materials Research Bulletin 21, 1291, 1986; COD 1530049). The relaxed volume is 1.6% smaller. In the measured cell, the relaxed fractional coordinates put every atom within 0.01 Å of its measured place."], "notes_on_the_results": {"notes": ["Relaxed LaOBr: space group P4/nmm, 6 atoms in the primitive cell, 20.97 Å³ per atom, 6.20 g/cm³", "Neighbours: La has 4 O at 2.39 Å and 5 Br (4 at 3.28 and 1 at 3.45 Å) [1 more Br at 3.89 Å]. O has 4 La at 2.39 Å. Br has 5 La (4 at 3.28 and 1 at 3.45 Å). The shortest La–La distance is 3.79 Å.", "Formation energy: −3.027 eV per atom, from double hcp La (space group P6_3/mmc), O₂ molecules and solid Br₂ (space group Cmce).", "Magnetism: no moments survive from a start with parallel spins.", "Band gap (revPBE+D3): 3.68 eV, direct, at Γ."]}, "run_times": {"this_calculation": ["revPBE+D3 single point, 2 runs (6 atoms): 5 s (294 k-points) and 7 s (64 k-points, spin-polarised) on 4 vCPUs.", "revPBE+D3 relaxation (6 atoms, 64 k-points, 6 steps): 8 s on 4 vCPUs (Intel Xeon).", "revPBE+D3 single point with band energies, 2 runs (6 atoms, 64 k-points): 4 s (bands at 3 k-points) and 11 s (bands at 66 k-points) on 4 vCPUs (Intel Xeon).", "s-dftd3, D3 dispersion energies at several volumes (6 atoms): 1 s on 4 vCPUs (Intel Xeon).", "Together these used 2.4 vCPU-minutes."]}}